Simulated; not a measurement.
{"formula": "Sr4Ta2O9", "space_group": "Pbcn", "property": "effective masses", "method": {"name": "r²SCAN without spin–orbit coupling or phonons, as the bare bands' conductivity masses, averaged over each edge's carriers at 300 K", "program": "The DFT code and BoltzTraP2 26.3.1", "known_error": "We have no test on bands as narrow as its holes', whose masses depend strongly on the functional, and whose real carriers often hop as small polarons, while in our tests the electrons' masses of 12 semiconductors were 8% off HSE06's."}, "notes": ["A carrier's mass is the harmonic mean over directions.", "The distance to the next band is the least at one k-point, among the states within 0.1 eV of the edge.", "A density-of-states mass gives the effective density of states at 300 K, and can lie under the conductivity mass where a band isn't parabolic.", "The remaining notes are on the crystal's structure and ground state.", "In a wide-gap oxide of Ti, V, Nb, Ta, Mo or W, the gap in r²SCAN is typically 0 to 15% below the measured edge of absorption, by our tests."], "caution": "Some of these results are doubtful; see the notes after them.", "structure": {"cell": {"a": 10.308, "b": 5.927, "c": 15.045}, "sites": [["Sr", "8d", 0.1641, 0.0103, 0.014], ["Sr", "8d", 0.1654, -0.0001, 0.2869], ["Ta", "8d", -0.0003, 0.5016, 0.6484], ["O", "4c", 0, 0.7429, 0.25], ["O", "8d", 0.0159, 0.202, 0.4034], ["O", "8d", 0.1235, 0.3764, 0.2449], ["O", "8d", 0.1378, 0.3613, 0.5875], ["O", "8d", 0.1532, 0.347, 0.8993]], "relaxed_in": "r²SCAN", "starting_structure": "a calculated one from the Materials Project"}, "values": {"electron_mass_mₑ": 0.73, "electron_masses_by_direction_mₑ": {"along c": 0.66, "along a": 0.7, "along b": 0.84}, "electron_density_of_states_mass_mₑ": 0.69, "effective_density_of_conduction_states_at_300_K_per_cm3": 1.5e+19, "conduction_bottom_at": "Γ", "distance_to_the_next_conduction_band_eV": 0.26, "hole_mass_mₑ": 14, "hole_masses_by_direction_mₑ": {"along b": 9.9, "along a": 13, "along c": 28}, "hole_density_of_states_mass_mₑ": 8.2, "effective_density_of_valence_states_at_300_K_per_cm3": 5.9e+20, "valence_top_at": "Γ", "distance_to_the_next_valence_band_eV": 0.0}, "ground_state": {"method": "r²SCAN", "program": "dft", "energy_above_hull_meV_per_atom": 83, "magnetic_order": "none"}, "notes_on_the_results": {"notes": ["A check of the slopes at some points suggests that the interpolation makes the holes about 14% too heavy.", "The remaining notes are on the crystal's structure and ground state.", "The crystal lies 83 meV per atom above another structure of this formula, one from Alexandria in space group P2_1/c."]}, "run_times": {"this_property": ["r²SCAN single point with band energies, 6 runs (60 atoms, 12 k-points): from 33 s (bands at 18 k-points) to 3.5 min (bands at 320 k-points) on 16 vCPUs (Intel Xeon), summing to 12 min.", "BoltzTraP2, band interpolation and Boltzmann transport (60 atoms, 18 bands, 227 irreducible k-points): 13 s on 4 vCPUs (AMD EPYC).", "Together these used 3.2 vCPU-hours."]}}